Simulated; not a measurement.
{"formula": "TiNiSi", "space_group": "F-43m", "property": "band gap", "method": {"name": "HSE06, without phonons or spin–orbit coupling, but for the values that name the coupling", "program": "dft", "known_error": "In our tests on eight compounds of Cr, Fe, Co or Ni without moments, HSE06's gap was always wider than the measured one, by 0.5 to 2.3 eV, about as much as it lay above plain r²SCAN's."}, "notes": ["HSE06's band edges were sought on its k-mesh, at points where the ground state's bands lie at or near their edges, and where its own levels pointed to a narrower gap. So a place that symmetry doesn't fix is usually taken from those bands, and is only rough.", "Coordinates of k are in the reciprocal axes of the conventional cell."], "values": {"band_gap_eV": 1.03, "gap_type": "indirect", "valence_top_at": "near k = (0.13, 0.13, 0)", "conduction_bottom_at": "X", "least_direct_gap_eV": 1.81, "least_direct_gap_at": "X", "band_gap_with_spin_orbit_eV": 1.03}, "structure": {"cell": {"a": 5.541}, "sites": [["Ti", "4a", 0, 0, 0], ["Ni", "4c", 0.25, 0.25, 0.25], ["Si", "4b", 0.5, 0.5, 0.5]], "relaxed_in": "r²SCAN", "starting_structure": "a calculated one from the Alexandria database"}, "ground_state": {"method": "r²SCAN", "program": "dft", "energy_above_hull_meV_per_atom": 47, "band_gap_eV": 0.89, "magnetic_order": "none"}, "notes_on_the_results": {"notes": ["Spin–orbit coupling doesn't change the gap in r²SCAN on this structure, and so is taken not to change HSE06's.", "The remaining notes are on the crystal's structure and ground state.", "The crystal lies 47 meV per atom above another structure of this formula, a measured one (COD 2310665) in space group Pnma."]}, "run_times": {"this_property": ["HSE06 single point with band energies (3 atoms, 7×7×7 k-mesh, bands at 4 k-points): 7 s on 16 vCPUs (AMD EPYC).", "r²SCAN+SOC single point with band energies (3 atoms, 7×7×7 k-mesh, with a search for the band edges over many further k-points): 7 s on 4 vCPUs (AMD EPYC).", "Together these used 2.3 vCPU-minutes.", "Of these, the runs added for a study of the band edges with spin–orbit coupling (methods run: r²SCAN+SOC) used 28 vCPU-seconds.", "A calculation may also rest on runs that weren't added for it."]}}